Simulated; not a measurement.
{"formula": "Li4NpO5", "space_group": "I4/m", "property": "electronic permittivity and Born charges", "method": {"name": "HSE06 perturbation theory, with the ions held, on the structure from r²SCAN, in its magnetic order", "program": "dft", "known_error": "In our tests of HSE06 on 15 magnetic insulators, beside four in which it gave no value or didn't finish, the electronic permittivity was typically 6% from the measured one, and no crystal's mean error was much over 10%, except in two compounds of Eu, whose values were 20 and 51% too high."}, "notes": ["The indices and the reflectance, at normal incidence, hold well below the gap and above the vibrations, and the polarisability is by Clausius and Mossotti's relation. A single permittivity is a mean over directions, and the single index and the reflectance follow from the mean electronic permittivity. The principal indices are listed lowest first, and the birefringence is their spread.", "Tensors have x along a and y in the plane of a and b, and a Born tensor is that of the atom at its site's listed position, with a row for each direction of the field. An element's sites are numbered in the structure's order.", "The structure's stability wasn't tested in HSE06.", "The values leave out spin–orbit coupling.", "The remaining notes are on the crystal's structure and ground state.", "A partly filled 5f shell has several states in r²SCAN, and a calculation can end in one that is up to 0.1 eV per atom above the lowest, with another gap and another ranking of the magnetic orders.", "The ground state's moments on neptunium are the spins alone, without the orbital moments that spin–orbit coupling brings. The real moments on neptunium, and their order, may be quite different, or they may vanish.", "r²SCAN puts the filled 5f levels of neptunium too high and the empty ones too low, so the real gap may be much wider than r²SCAN's, as it was by 1.5 to 2 eV in our tests of three dioxides.", "With spin–orbit coupling a gap in r²SCAN is usually too narrow, so it needn't be nearer the real one than the gap without.", "r²SCAN can choose the wrong magnetic order, or give one to a crystal that really has none."], "structure": {"cell": {"a": 6.654, "c": 4.416}, "sites": [["Li", "8h", 0.1886, 0.4153, 0], ["Np", "2a", 0, 0, 0], ["O", "2b", 0, 0, 0.5], ["O", "8h", 0.0871, 0.7132, 0]], "relaxed_in": "r²SCAN", "starting_structure": "a calculated one from the Materials Project"}, "values": {"electronic_permittivity": 3.8, "refractive_index": 1.95, "principal_refractive_indices": [1.942, 1.942, 1.963], "birefringence": 0.021, "reflectance_below_the_gap": 0.104, "electronic_polarisability_Å3_per_formula_unit": 11.3, "electronic_permittivity_tensor": [[3.77, 0, 0], [0, 3.77, 0], [0, 0, 3.85]], "born_charges_e": [{"site": "Li", "mean": 1.16, "tensor": [[1.01, 0.1, 0], [0.15, 1.41, 0], [0, 0, 1.06]]}, {"site": "Np", "mean": 5.39, "tensor": [[5.37, 0.1, 0], [-0.1, 5.37, 0], [0, 0, 5.44]]}, {"site": "O1", "mean": -2.42, "tensor": [[-1.16, -0.11, 0], [0.11, -1.16, 0], [0, 0, -4.94]]}, {"site": "O2", "mean": -1.9, "tensor": [[-1.41, 0.67, 0], [0.61, -3.12, 0], [0, 0, -1.18]]}]}, "ground_state": {"method": "r²SCAN", "program": "dft", "energy_above_hull_meV_per_atom": 0, "magnetic_order": "antiferromagnetic"}, "run_times": {"this_property": ["HSE06 single point (40 atoms, 16 k-points, spin-polarised): 4.1 min on 16 vCPUs (AMD EPYC).", "HSE06 DFPT permittivity and Born charges with their ground state (40 atoms, 16 k-points, spin-polarised): 18 min on 32 vCPUs (AMD EPYC).", "Together these used 11 vCPU-hours."]}}